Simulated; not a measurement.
{"series": "Quadrupole couplings: perfect cells of amorphous In–Ga–Zn oxides in which Zn is 1/4 of the cations", "what_changes": "how much of the rest is Ga, in place of In, and the rate of cooling where the members' names differ in it", "about": "These values are gathered from the members' own records, and the series may have further members that aren't given here. A pair of members is compared in the methods that have both. The methods disagree on it if two put it in opposite orders, each by more than any stated margin, and it's otherwise too close to tell if one is within that margin. Signs are counted likewise. A percentage is null where the mean size is within the margin. Agreement between methods doesn't show that they're right.", "quantities": [{"quantity": "the mean over a film of the mean size of ¹¹⁵In's C_Q over a cell's atoms, in MHz", "methods_and_checks": ["Plane-wave PAW DFT in VASP 6.6.1, with the potentials In_d, Ga_d_GW, Zn, O and H, at 450 eV, in a periodic amorphous cell of about 72 metal atoms, made self-consistent at the one k-point (¼, ¼, ¼). Each run begins with a rough one in PBEsol, which in a charged cell gives a BRMIX warning, as it starts from neutral atoms. Every run is a single point at a structure that r²SCAN relaxed in our DFT code, in a cell that a learned potential had quenched. r²SCAN and LAK are meta-GGAs, and HSE06 is a screened hybrid. A quadrupole coupling, as NMR sees it, is C_Q = eQV_zz/h, where V_zz is the largest principal value in size of the electric field gradient at the nucleus, with the atoms at rest and no spin. η is that tensor's asymmetry, from 0 to 1, and near 1 the sign of C_Q means little. Q is 2.85783 for ²H, −25.58 for ¹⁷O, 772 for ¹¹⁵In, 107 for ⁷¹Ga and 122 for ⁶⁷Zn, in mb (Pyykkö, Mol. Phys. 116, 1328, 2018), the last good to 8%. The cores are frozen, so their polarisation is left out. Semicore r²SCAN frees the s and p shells under the metals' d shells, with their _sv_GW potentials at 520 eV. In, Ga and Zn count as bonded to O within 2.65, 2.35 and 2.5 Å, and to H within 2.45, 2.2 and 2.25, and H to O within 1.3. Against PySCF's r²SCAN with all electrons in 11 small molecules, the gradients at In, Ga and Zn were on average 10 to 12% too small with the usual potentials, and 2 to 4% with semicore ones, which free the next s and p shells. With either they were about 4% too small at O, and 3% too large at H. In four cells of amorphous InGaZnO₄, semicore potentials raised In's by 10%, Ga's by 9% and Zn's by 4%. No value here is corrected for that. In five defects' cells with the usual potentials, a cutoff of 600 eV or four k-points moved an element's in r²SCAN by under 1% on average. No larger cell was tried, and no second code has repeated a film. Against seven measured couplings of Zn, Ga and O in crystalline oxides and hydroxides, r²SCAN's median miss was 20%, which misses our bar of 15%, LAK's 20% and HSE06's 18%. r²SCAN's were 20 to 26% too small at three Ga, 43% at the one Zn, and up to 17% too large at three O. With semicore potentials, which we tried afterwards, its median miss was 18%. We found none at In or H, or in a film. The methods share their atoms, so they can agree on a difference that is only the sample's scatter."], "members": [{"member": "In:Ga:Zn = 2:1:1, cooled at 10 K/ps", "note": "Over 8 values, with a standard error of about 3.", "r²SCAN": 197.0, "LAK": 195.0, "HSE06": 208.0, "semicore r²SCAN": 215.0}, {"member": "In:Ga:Zn = 1:2:1, cooled at 10 K/ps", "note": "Over 8 values, with a standard error of about 6.", "r²SCAN": 212.0, "LAK": 210.0, "HSE06": 223.0, "semicore r²SCAN": 230.0}], "agreement": {"margin": 8.0, "all methods": {"on_each_member's_sign": {"agree": 2, "disagree": 0}, "on_each_pair's_order": {"agree": 1, "disagree": 0}}, "LAK against r²SCAN": {"on_each_member's_sign": {"agree": 2, "disagree": 0}, "on_each_pair's_order": {"agree": 1, "disagree": 0}, "mean_difference": -2.0, "mean_absolute_difference_as_percent_of_the_mean_size": 1.0, "mean_absolute_difference_in_changes_between_members_as_percent_of_their_mean_size": 0.0}, "HSE06 against r²SCAN": {"on_each_member's_sign": {"agree": 2, "disagree": 0}, "on_each_pair's_order": {"agree": 1, "disagree": 0}, "mean_difference": 11.0, "mean_absolute_difference_as_percent_of_the_mean_size": 5.4, "mean_absolute_difference_in_changes_between_members_as_percent_of_their_mean_size": 0.0}, "semicore r²SCAN against r²SCAN": {"on_each_member's_sign": {"agree": 2, "disagree": 0}, "on_each_pair's_order": {"agree": 1, "disagree": 0}, "mean_difference": 18.0, "mean_absolute_difference_as_percent_of_the_mean_size": 8.8, "mean_absolute_difference_in_changes_between_members_as_percent_of_their_mean_size": 0.0}}}, {"quantity": "the mean over a film of the mean size of ¹⁷O's C_Q over a cell's atoms, in MHz", "methods_and_checks": ["Plane-wave PAW DFT in VASP 6.6.1, with the potentials In_d, Ga_d_GW, Zn, O and H, at 450 eV, in a periodic amorphous cell of about 72 metal atoms, made self-consistent at the one k-point (¼, ¼, ¼). Each run begins with a rough one in PBEsol, which in a charged cell gives a BRMIX warning, as it starts from neutral atoms. Every run is a single point at a structure that r²SCAN relaxed in our DFT code, in a cell that a learned potential had quenched. r²SCAN and LAK are meta-GGAs, and HSE06 is a screened hybrid. A quadrupole coupling, as NMR sees it, is C_Q = eQV_zz/h, where V_zz is the largest principal value in size of the electric field gradient at the nucleus, with the atoms at rest and no spin. η is that tensor's asymmetry, from 0 to 1, and near 1 the sign of C_Q means little. Q is 2.85783 for ²H, −25.58 for ¹⁷O, 772 for ¹¹⁵In, 107 for ⁷¹Ga and 122 for ⁶⁷Zn, in mb (Pyykkö, Mol. Phys. 116, 1328, 2018), the last good to 8%. The cores are frozen, so their polarisation is left out. Semicore r²SCAN frees the s and p shells under the metals' d shells, with their _sv_GW potentials at 520 eV. In, Ga and Zn count as bonded to O within 2.65, 2.35 and 2.5 Å, and to H within 2.45, 2.2 and 2.25, and H to O within 1.3. Against PySCF's r²SCAN with all electrons in 11 small molecules, the gradients at In, Ga and Zn were on average 10 to 12% too small with the usual potentials, and 2 to 4% with semicore ones, which free the next s and p shells. With either they were about 4% too small at O, and 3% too large at H. In four cells of amorphous InGaZnO₄, semicore potentials raised In's by 10%, Ga's by 9% and Zn's by 4%. No value here is corrected for that. In five defects' cells with the usual potentials, a cutoff of 600 eV or four k-points moved an element's in r²SCAN by under 1% on average. No larger cell was tried, and no second code has repeated a film. Against seven measured couplings of Zn, Ga and O in crystalline oxides and hydroxides, r²SCAN's median miss was 20%, which misses our bar of 15%, LAK's 20% and HSE06's 18%. r²SCAN's were 20 to 26% too small at three Ga, 43% at the one Zn, and up to 17% too large at three O. With semicore potentials, which we tried afterwards, its median miss was 18%. We found none at In or H, or in a film. The methods share their atoms, so they can agree on a difference that is only the sample's scatter."], "members": [{"member": "In:Ga:Zn = 2:1:1, cooled at 10 K/ps", "note": "Over 8 values, with a standard error of about 0.07.", "r²SCAN": 3.5, "LAK": 3.27, "HSE06": 3.67, "semicore r²SCAN": 3.5}, {"member": "In:Ga:Zn = 1:2:1, cooled at 10 K/ps", "note": "Over 8 values, with a standard error of about 0.05.", "r²SCAN": 4.13, "LAK": 3.87, "HSE06": 4.29, "semicore r²SCAN": 4.13}], "agreement": {"margin": 0.1, "all methods": {"on_each_member's_sign": {"agree": 2, "disagree": 0}, "on_each_pair's_order": {"agree": 1, "disagree": 0}}, "LAK against r²SCAN": {"on_each_member's_sign": {"agree": 2, "disagree": 0}, "on_each_pair's_order": {"agree": 1, "disagree": 0}, "mean_difference": -0.245, "mean_absolute_difference_as_percent_of_the_mean_size": 6.4, "mean_absolute_difference_in_changes_between_members_as_percent_of_their_mean_size": 4.8}, "HSE06 against r²SCAN": {"on_each_member's_sign": {"agree": 2, "disagree": 0}, "on_each_pair's_order": {"agree": 1, "disagree": 0}, "mean_difference": 0.165, "mean_absolute_difference_as_percent_of_the_mean_size": 4.3, "mean_absolute_difference_in_changes_between_members_as_percent_of_their_mean_size": 1.6}, "semicore r²SCAN against r²SCAN": {"on_each_member's_sign": {"agree": 2, "disagree": 0}, "on_each_pair's_order": {"agree": 1, "disagree": 0}, "mean_difference": 0.0, "mean_absolute_difference_as_percent_of_the_mean_size": 0.0, "mean_absolute_difference_in_changes_between_members_as_percent_of_their_mean_size": 0.0}}}, {"quantity": "the mean over a film of the mean size of ⁶⁷Zn's C_Q over a cell's atoms, in MHz", "methods_and_checks": ["Plane-wave PAW DFT in VASP 6.6.1, with the potentials In_d, Ga_d_GW, Zn, O and H, at 450 eV, in a periodic amorphous cell of about 72 metal atoms, made self-consistent at the one k-point (¼, ¼, ¼). Each run begins with a rough one in PBEsol, which in a charged cell gives a BRMIX warning, as it starts from neutral atoms. Every run is a single point at a structure that r²SCAN relaxed in our DFT code, in a cell that a learned potential had quenched. r²SCAN and LAK are meta-GGAs, and HSE06 is a screened hybrid. A quadrupole coupling, as NMR sees it, is C_Q = eQV_zz/h, where V_zz is the largest principal value in size of the electric field gradient at the nucleus, with the atoms at rest and no spin. η is that tensor's asymmetry, from 0 to 1, and near 1 the sign of C_Q means little. Q is 2.85783 for ²H, −25.58 for ¹⁷O, 772 for ¹¹⁵In, 107 for ⁷¹Ga and 122 for ⁶⁷Zn, in mb (Pyykkö, Mol. Phys. 116, 1328, 2018), the last good to 8%. The cores are frozen, so their polarisation is left out. Semicore r²SCAN frees the s and p shells under the metals' d shells, with their _sv_GW potentials at 520 eV. In, Ga and Zn count as bonded to O within 2.65, 2.35 and 2.5 Å, and to H within 2.45, 2.2 and 2.25, and H to O within 1.3. Against PySCF's r²SCAN with all electrons in 11 small molecules, the gradients at In, Ga and Zn were on average 10 to 12% too small with the usual potentials, and 2 to 4% with semicore ones, which free the next s and p shells. With either they were about 4% too small at O, and 3% too large at H. In four cells of amorphous InGaZnO₄, semicore potentials raised In's by 10%, Ga's by 9% and Zn's by 4%. No value here is corrected for that. In five defects' cells with the usual potentials, a cutoff of 600 eV or four k-points moved an element's in r²SCAN by under 1% on average. No larger cell was tried, and no second code has repeated a film. Against seven measured couplings of Zn, Ga and O in crystalline oxides and hydroxides, r²SCAN's median miss was 20%, which misses our bar of 15%, LAK's 20% and HSE06's 18%. r²SCAN's were 20 to 26% too small at three Ga, 43% at the one Zn, and up to 17% too large at three O. With semicore potentials, which we tried afterwards, its median miss was 18%. We found none at In or H, or in a film. The methods share their atoms, so they can agree on a difference that is only the sample's scatter."], "members": [{"member": "In:Ga:Zn = 2:1:1, cooled at 10 K/ps", "note": "Over 8 values, with a standard error of about 0.8.", "r²SCAN": 22.6, "LAK": 23.0, "HSE06": 23.2, "semicore r²SCAN": 23.3}, {"member": "In:Ga:Zn = 1:2:1, cooled at 10 K/ps", "note": "Over 8 values, with a standard error of about 1.0.", "r²SCAN": 22.7, "LAK": 23.0, "HSE06": 23.2, "semicore r²SCAN": 23.4}], "agreement": {"margin": 1.4, "all methods": {"on_each_member's_sign": {"agree": 2, "disagree": 0}, "on_each_pair's_order": {"agree": 0, "disagree": 0, "too_close_to_tell": 1}}, "LAK against r²SCAN": {"on_each_member's_sign": {"agree": 2, "disagree": 0}, "on_each_pair's_order": {"agree": 0, "disagree": 0, "too_close_to_tell": 1}, "mean_difference": 0.35, "mean_absolute_difference_as_percent_of_the_mean_size": 1.5, "mean_absolute_difference_in_changes_between_members_as_percent_of_their_mean_size": null}, "HSE06 against r²SCAN": {"on_each_member's_sign": {"agree": 2, "disagree": 0}, "on_each_pair's_order": {"agree": 0, "disagree": 0, "too_close_to_tell": 1}, "mean_difference": 0.55, "mean_absolute_difference_as_percent_of_the_mean_size": 2.4, "mean_absolute_difference_in_changes_between_members_as_percent_of_their_mean_size": null}, "semicore r²SCAN against r²SCAN": {"on_each_member's_sign": {"agree": 2, "disagree": 0}, "on_each_pair's_order": {"agree": 0, "disagree": 0, "too_close_to_tell": 1}, "mean_difference": 0.7, "mean_absolute_difference_as_percent_of_the_mean_size": 3.1, "mean_absolute_difference_in_changes_between_members_as_percent_of_their_mean_size": null}}}, {"quantity": "the mean over a film of the mean size of ⁷¹Ga's C_Q over a cell's atoms, in MHz", "methods_and_checks": ["Plane-wave PAW DFT in VASP 6.6.1, with the potentials In_d, Ga_d_GW, Zn, O and H, at 450 eV, in a periodic amorphous cell of about 72 metal atoms, made self-consistent at the one k-point (¼, ¼, ¼). Each run begins with a rough one in PBEsol, which in a charged cell gives a BRMIX warning, as it starts from neutral atoms. Every run is a single point at a structure that r²SCAN relaxed in our DFT code, in a cell that a learned potential had quenched. r²SCAN and LAK are meta-GGAs, and HSE06 is a screened hybrid. A quadrupole coupling, as NMR sees it, is C_Q = eQV_zz/h, where V_zz is the largest principal value in size of the electric field gradient at the nucleus, with the atoms at rest and no spin. η is that tensor's asymmetry, from 0 to 1, and near 1 the sign of C_Q means little. Q is 2.85783 for ²H, −25.58 for ¹⁷O, 772 for ¹¹⁵In, 107 for ⁷¹Ga and 122 for ⁶⁷Zn, in mb (Pyykkö, Mol. Phys. 116, 1328, 2018), the last good to 8%. The cores are frozen, so their polarisation is left out. Semicore r²SCAN frees the s and p shells under the metals' d shells, with their _sv_GW potentials at 520 eV. In, Ga and Zn count as bonded to O within 2.65, 2.35 and 2.5 Å, and to H within 2.45, 2.2 and 2.25, and H to O within 1.3. Against PySCF's r²SCAN with all electrons in 11 small molecules, the gradients at In, Ga and Zn were on average 10 to 12% too small with the usual potentials, and 2 to 4% with semicore ones, which free the next s and p shells. With either they were about 4% too small at O, and 3% too large at H. In four cells of amorphous InGaZnO₄, semicore potentials raised In's by 10%, Ga's by 9% and Zn's by 4%. No value here is corrected for that. In five defects' cells with the usual potentials, a cutoff of 600 eV or four k-points moved an element's in r²SCAN by under 1% on average. No larger cell was tried, and no second code has repeated a film. Against seven measured couplings of Zn, Ga and O in crystalline oxides and hydroxides, r²SCAN's median miss was 20%, which misses our bar of 15%, LAK's 20% and HSE06's 18%. r²SCAN's were 20 to 26% too small at three Ga, 43% at the one Zn, and up to 17% too large at three O. With semicore potentials, which we tried afterwards, its median miss was 18%. We found none at In or H, or in a film. The methods share their atoms, so they can agree on a difference that is only the sample's scatter."], "members": [{"member": "In:Ga:Zn = 2:1:1, cooled at 10 K/ps", "note": "Over 8 values, with a standard error of about 0.4.", "r²SCAN": 16.1, "LAK": 16.2, "HSE06": 16.7, "semicore r²SCAN": 17.5}, {"member": "In:Ga:Zn = 1:2:1, cooled at 10 K/ps", "note": "Over 8 values, with a standard error of about 0.4.", "r²SCAN": 16.3, "LAK": 16.4, "HSE06": 16.9, "semicore r²SCAN": 17.8}], "agreement": {"margin": 0.6, "all methods": {"on_each_member's_sign": {"agree": 2, "disagree": 0}, "on_each_pair's_order": {"agree": 0, "disagree": 0, "too_close_to_tell": 1}}, "LAK against r²SCAN": {"on_each_member's_sign": {"agree": 2, "disagree": 0}, "on_each_pair's_order": {"agree": 0, "disagree": 0, "too_close_to_tell": 1}, "mean_difference": 0.1, "mean_absolute_difference_as_percent_of_the_mean_size": 0.6, "mean_absolute_difference_in_changes_between_members_as_percent_of_their_mean_size": null}, "HSE06 against r²SCAN": {"on_each_member's_sign": {"agree": 2, "disagree": 0}, "on_each_pair's_order": {"agree": 0, "disagree": 0, "too_close_to_tell": 1}, "mean_difference": 0.6, "mean_absolute_difference_as_percent_of_the_mean_size": 3.7, "mean_absolute_difference_in_changes_between_members_as_percent_of_their_mean_size": null}, "semicore r²SCAN against r²SCAN": {"on_each_member's_sign": {"agree": 2, "disagree": 0}, "on_each_pair's_order": {"agree": 0, "disagree": 0, "too_close_to_tell": 1}, "mean_difference": 1.45, "mean_absolute_difference_as_percent_of_the_mean_size": 9.0, "mean_absolute_difference_in_changes_between_members_as_percent_of_their_mean_size": null}}}]}